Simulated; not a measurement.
{"formula": "Mg3Pt2Zn2", "space_group": "C2/m", "property": "plasma frequency and Fermi velocity", "method": {"name": "r²SCAN", "program": "The DFT code and BoltzTraP2 26.3.1", "known_error": "In our tests on 28 metals, its plasma frequencies missed the measured ones by 13% in the median and were mostly too high, most of all in the magnets Fe and FeSn, at 1.7 and 2.6 times the measured."}, "notes": ["BoltzTraP2 interpolated the bands from 1397 irreducible k-points. The sums over the Fermi surface are at 300 K, without spin–orbit coupling. The plasma frequency is Drude's, unscreened. All electrons are taken to have one mean free path λ, which isn't calculated. Correlations that make electrons heavier are left out."], "values": {"plasma_frequency_eV": 7.38, "rms_fermi_velocity_1e5_m_per_s": 10.4, "resistivity_times_mean_free_path_1e-16_ohm_m2": 9.6, "lowest_plasma_frequency_eV": 7.29, "highest_plasma_frequency_eV": 7.45, "resistivity_times_mean_free_path_along_best_axis_1e-16_ohm_m2": 9.56, "resistivity_times_mean_free_path_along_worst_axis_1e-16_ohm_m2": 9.69}, "structure": {"cell": {"a": 7.6, "b": 4.415, "c": 7.029, "beta": 111.62}, "sites": [["Mg", "2a", 0, 0, 0], ["Mg", "4i", 0.1412, 0, 0.4227], ["Pt", "4i", 0.4207, 0, 0.2613], ["Zn", "4i", 0.2836, 0, 0.8518]], "relaxed_in": "r²SCAN", "starting_structure": "a calculated one from the Alexandria database"}, "ground_state": {"method": "r²SCAN", "program": "dft", "energy_above_hull_meV_per_atom": 105, "magnetic_order": "none"}, "notes_on_the_results": {"notes": ["The plasma frequency is 7.45 eV along b, 7.41 at 13° from a and 7.29 at 13° from the normal to the ab plane, with a root mean square of 7.38. On their own k-mesh, these sums have 0.30 states per eV and atom at the Fermi level.", "The resistivity times λ is 9.69 × 10⁻¹⁶ Ω m² at 16° from the normal to the bc plane and 9.56 across that direction, with a harmonic mean of 9.60.", "The remaining notes are on the crystal's structure and ground state.", "The crystal's structure is within 0.1 Å of space group R-3m."]}, "run_times": {"this_property": ["r²SCAN single point with band energies, 5 runs (7 atoms, 405 k-points): from 6 s (bands at 488 k-points) to 25 s (bands at 1,397 k-points) on 16 vCPUs, summing to 58 s.", "BoltzTraP2, band interpolation and Boltzmann transport, 3 runs (7 atoms, 5 bands): from 13 s (488 irreducible k-points) to 23 s (1,397 irreducible k-points) on 4 vCPUs (AMD EPYC), summing to 52 s.", "Together these used 19 vCPU-minutes."]}}